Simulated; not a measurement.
{"material": "amorphous SiO₂/largely crystalline HfO₂ with an oxide layer of Nd", "family": "dipole layers between amorphous silica and largely crystalline hafnia", "design": {"dopant": "Nd", "codopant": null, "share": 50}, "added_cations_1e14_per_cm2": {"Nd": 7.26}, "method": "Learned potentials made this structure. NEP89 quenched the two films, and PET-MAD relaxed them, and then, with every mass set to 25 u, melted the middle of the stack at 5000 K, held it at 3200 K for 4.5 ps, cooled it to 1400 K in 9 ps and then to 100 K, and relaxed it. r²SCAN in our DFT code at 500 eV (PAW, Γ point, dipole correction) then relaxed it for up to 12 steps, towards 0.12 eV/Å. Atoms tagged 0 stayed where the potentials put them, and those tagged 2 moved as one body. The undoped stacks' and crystalline oxides' values were calculated beforehand in our DFT code, with the same PAW files. A threshold shift is the vacuum step of a blank, which is the same stack with a layer of HfO₂, less this stack's. The learned potential is poor for open 4f shells, so it melted La in place of Nd, and only the DFT relaxation tells the two apart. There Nd is trivalent, with its 4f electrons held in the core, so their levels are left out of the gap.", "check_against_measurements": "This method missed its check: for six elements, differences between mean shifts were 0.32 V off, where 0.25 was allowed and predicting no change gives 0.44. That supports a large change's direction, and not its size. The other quantities are unchecked. No measured shift was compared for Nd.", "limits": "There is no silicon channel, gate metal or fixed charge, and the layer was put at the interface by hand. The potentials have no explicit long-range electrostatics. PET-MAD's energies favour large dipoles more than r²SCAN's do, so it probably exaggerates differences between layers. The slab's free faces can set its gap. The melt's height is fixed by an assumed volume for each oxide, which the added thickness mostly repeats.", "note": "This is one small glass. Its step scatters from glass to glass by 0.6 to 1.2 V, depending on the layer, so only the mean of many is a prediction. A state's shares are as our DFT code divides it among the atoms, and another division would give other shares.", "caution": "Some of these results are doubtful; see the notes after them.", "zero_of_the_shifts": "The blank only adds HfO₂ to HfO₂, which should shift nothing, yet its vacuum step lies 0.26 ± 0.05 V from that of the stack with no layer, for an unknown cause. So the zero of these shifts is unsure by about that much, and those from the blank were mostly more negative than the measured ones.", "threshold_shift_of_all_cells_V": {"mean": -0.508, "standard_error": 0.069, "cells": 127, "mean_from_the_stack_with_no_layer": -0.242}, "r2SCAN": {"vacuum_step_hafnia_less_silica_eV": 0.294, "slab_gap_eV": 3.729, "highest_filled_state_shares": {"Si": 0.0, "O": 0.95, "Hf": 0.05, "Nd": 0.0}, "lowest_empty_state_shares": {"Si": 0.11, "O": 0.57, "Hf": 0.0, "Nd": 0.31}, "threshold_shift_V": -1.838, "largest_force_left_eV_per_angstrom": 0.103, "dopants": {"Nd": {"effective_coordination_number": 4.84, "oxygen_bond_angstrom": 2.346, "share_of_its_oxygens_on_Si": 0.28, "share_of_its_oxygens_on_Hf": 0.6}}, "Si_O_Si_bridges": 45, "oxygens_on_one_Si": 6, "O_O_bonds": 0}, "structure_from_the_learned_potentials": {"cell_angstrom": [10.5, 10.5, 29.0], "elements": "Si O Si Si Si O O O O Si O O Si O O O O O Si O O Si O O Si Si O Si O Si O O O O Si O O Si O Si O O O Si Si O Si Si Si O Si O O O Si O O O O O O O O Si O O O O O Si O O Hf O Hf O O O O O O Hf O O O Hf Hf O Hf O O Hf Hf Hf O O Hf O Hf O O Hf Hf Hf O Hf O O O Hf O O Hf Hf Hf O O O O O O Hf O O Hf O O O O O O O O O O Hf O O Hf Hf O O O O O Nd O O O O Nd Nd O O O O O O O Nd Nd Nd Nd Nd", "tags": "00001001110001000001110011011001110110111000011011000011100110111100100022121212221221212222211121112112212222112212212112211122222111111211111111111111111111111111", "positions_angstrom": [[8.664, 9.329, 6.214], [10.185, 8.838, 6.153], [7.684, 6.596, 6.067], [7.259, 2.282, 8.493], [7.988, 8.704, 11.651], [2.057, 10.131, 6.135], [5.978, 1.662, 7.7], [2.52, 5.615, 11.508], [4.477, 4.878, 13.055], [2.69, 2.326, 9.113], [9.453, 3.037, 5.221], [3.985, 9.291, 7.611], [4.941, 5.082, 6.241], [9.949, 1.92, 11.444], [10.035, 4.465, 7.47], [1.264, 8.725, 8.199], [8.048, 9.364, 7.734], [1.68, 3.224, 8.267], [7.469, 8.053, 8.534], [4.46, 7.385, 12.027], [3.296, 7.559, 9.376], [2.225, 9.649, 12.252], [6.226, 5.941, 5.724], [8.746, 0.332, 5.604], [5.172, 4.358, 9.188], [4.119, 5.816, 11.785], [8.416, 2.32, 7.378], [8.408, 1.298, 11.327], [4.069, 3.149, 9.487], [5.539, 1.998, 6.154], [4.389, 0.881, 5.883], [10.384, 5.663, 12.229], [0.802, 7.266, 10.339], [7.838, 1.494, 9.791], [3.386, 0.126, 6.925], [2.071, 1.967, 10.594], [0.563, 4.764, 9.942], [2.026, 5.938, 6.088], [8.645, 10.177, 11.552], [4.95, 8.913, 11.787], [6.657, 3.703, 9.074], [6.88, 1.986, 5.231], [7.811, 8.13, 5.466], [4.512, 8.522, 8.912], [0.859, 4.606, 8.384], [6.488, 5.11, 16.193], [0.996, 1.913, 11.899], [1.22, 8.806, 6.578], [0.965, 5.841, 11.081], [5.006, 5.292, 10.502], [9.922, 4.499, 5.841], [8.8, 5.603, 5.445], [1.813, 5.718, 7.689], [5.887, 7.891, 8.393], [9.488, 6.348, 13.419], [1.569, 3.026, 12.919], [6.481, 8.939, 12.335], [4.932, 5.23, 7.844], [3.539, 5.602, 5.622], [10.493, 6.574, 14.648], [2.049, 9.501, 10.628], [0.9, 5.006, 5.324], [4.952, 9.372, 10.228], [1.828, 8.258, 9.616], [7.868, 8.087, 10.128], [8.735, 7.717, 12.724], [4.967, 3.49, 5.93], [1.839, 7.519, 5.835], [1.786, 8.422, 13.113], [8.409, 1.913, 5.807], [7.998, 6.759, 7.682], [3.024, 1.074, 8.168], [6.265, 5.311, 22.254], [7.377, 3.561, 21.963], [4.57, 0.054, 19.674], [10.098, 0.058, 21.766], [3.195, 3.475, 18.088], [7.707, 1.812, 23.777], [8.518, 0.139, 17.933], [4.898, 1.808, 23.729], [10.097, 3.554, 21.761], [3.601, 0.058, 23.352], [8.283, 5.371, 13.894], [2.129, 0.057, 21.96], [7.378, 0.063, 21.964], [1.956, 8.791, 18.374], [1.013, 1.808, 22.242], [5.997, 5.344, 20.069], [1.015, 8.808, 22.245], [2.457, 8.809, 23.775], [2.456, 1.811, 23.768], [8.853, 3.558, 23.35], [1.015, 5.307, 22.244], [9.806, 3.593, 19.586], [5.912, 0.008, 18.152], [3.264, 0.1, 17.958], [6.266, 8.812, 22.252], [3.431, 1.766, 19.9], [9.813, 7.039, 19.605], [5.99, 1.798, 20.064], [4.849, 0.061, 21.769], [4.597, 7.1, 19.608], [1.998, 5.372, 18.355], [8.852, 0.06, 23.352], [7.709, 5.309, 23.779], [1.97, 1.792, 18.358], [10.151, 1.809, 23.722], [4.899, 5.31, 23.728], [2.127, 7.058, 21.961], [6.263, 1.811, 22.253], [7.06, 9.007, 16.221], [0.626, 3.704, 18.004], [3.601, 7.057, 23.353], [3.599, 3.558, 23.352], [9.759, 0.099, 19.678], [10.096, 7.057, 21.762], [4.899, 8.808, 23.725], [0.646, 0.092, 18.216], [2.456, 5.308, 23.774], [8.694, 1.843, 19.822], [6.004, 8.792, 20.077], [8.855, 7.058, 23.353], [7.709, 8.814, 23.779], [0.734, 1.884, 20.044], [4.526, 3.522, 19.734], [3.181, 7.128, 17.994], [4.848, 7.059, 21.769], [10.151, 5.306, 23.718], [4.848, 3.558, 21.77], [2.128, 3.56, 21.957], [10.151, 8.804, 23.721], [6.588, 1.853, 16.289], [0.733, 8.794, 20.078], [3.454, 8.835, 19.846], [8.689, 5.302, 19.825], [7.259, 8.777, 18.297], [0.698, 7.017, 18.139], [7.377, 7.062, 21.969], [7.205, 1.841, 18.286], [7.183, 5.32, 18.335], [5.908, 7.105, 18.073], [8.399, 7.016, 17.999], [4.586, 8.25, 15.104], [1.43, 0.513, 12.653], [1.533, 9.042, 16.339], [4.553, 3.842, 16.19], [7.414, 1.949, 12.403], [4.551, 2.161, 14.5], [9.496, 2.148, 15.063], [0.738, 5.289, 20.081], [5.024, 10.383, 15.972], [3.964, 2.612, 12.534], [1.503, 1.776, 16.304], [3.889, 9.968, 12.48], [8.715, 8.825, 19.777], [8.356, 3.58, 17.98], [2.386, 5.116, 16.206], [3.465, 5.329, 19.793], [5.799, 3.569, 18.201], [6.583, 7.148, 15.087], [0.634, 3.71, 15.425], [10.336, 0.129, 16.026], [2.296, 7.346, 15.117], [7.559, 3.067, 14.514]]}, "structure_after_r2SCAN": {"cell_angstrom": [10.5, 10.5, 29.0], "elements": "Si O Si Si Si O O O O Si O O Si O O O O O Si O O Si O O Si Si O Si O Si O O O O Si O O Si O Si O O O Si Si O Si Si Si O Si O O O Si O O O O O O O O Si O O O O O Si O O Hf O Hf O O O O O O Hf O O O Hf Hf O Hf O O Hf Hf Hf O O Hf O Hf O O Hf Hf Hf O Hf O O O Hf O O Hf Hf Hf O O O O O O Hf O O Hf O O O O O O O O O O Hf O O Hf Hf O O O O O Nd O O O O Nd Nd O O O O O O O Nd Nd Nd Nd Nd", "tags": "00001001110001000001110011011001110110111000011011000011100110111100100022121212221221212222211121112112212222112212212112211122222111111211111111111111111111111111", "positions_angstrom": [[8.664, 9.329, 6.214], [10.185, 8.838, 6.153], [7.684, 6.596, 6.067], [7.259, 2.282, 8.493], [8.002, 8.822, 11.613], [2.057, 10.131, 6.135], [5.978, 1.662, 7.7], [2.525, 5.616, 11.463], [4.478, 4.844, 12.985], [2.698, 2.331, 9.091], [9.453, 3.037, 5.221], [3.985, 9.291, 7.611], [4.941, 5.082, 6.241], [9.922, 2.008, 11.327], [10.035, 4.465, 7.47], [1.264, 8.725, 8.199], [8.048, 9.364, 7.734], [1.68, 3.224, 8.267], [7.469, 8.053, 8.534], [4.46, 7.382, 11.975], [3.295, 7.563, 9.374], [2.186, 9.721, 12.123], [6.226, 5.941, 5.724], [8.746, 0.332, 5.604], [5.186, 4.359, 9.179], [4.119, 5.823, 11.747], [8.416, 2.32, 7.378], [8.366, 1.424, 11.288], [4.082, 3.146, 9.46], [5.539, 1.998, 6.154], [4.389, 0.881, 5.883], [10.345, 5.692, 12.149], [0.808, 7.284, 10.3], [7.825, 1.462, 9.739], [3.386, 0.126, 6.925], [2.078, 1.949, 10.546], [0.566, 4.772, 9.929], [2.026, 5.938, 6.088], [8.565, 10.325, 11.586], [4.924, 8.929, 11.799], [6.669, 3.709, 9.058], [6.88, 1.986, 5.231], [7.811, 8.13, 5.466], [4.512, 8.522, 8.912], [0.859, 4.606, 8.384], [6.418, 5.352, 15.697], [0.951, 1.962, 11.815], [1.22, 8.806, 6.578], [0.969, 5.869, 11.049], [5.019, 5.3, 10.475], [9.922, 4.499, 5.841], [8.8, 5.603, 5.445], [1.813, 5.718, 7.689], [5.887, 7.891, 8.393], [9.508, 6.527, 13.299], [1.564, 3.122, 12.741], [6.481, 8.924, 12.312], [4.932, 5.23, 7.844], [3.539, 5.602, 5.622], [10.56, 6.568, 14.503], [2.036, 9.614, 10.494], [0.9, 5.006, 5.324], [4.97, 9.366, 10.221], [1.836, 8.283, 9.609], [7.889, 8.162, 10.109], [8.918, 7.955, 12.623], [4.967, 3.49, 5.93], [1.839, 7.519, 5.835], [1.763, 8.398, 12.823], [8.409, 1.913, 5.807], [7.998, 6.759, 7.682], [3.024, 1.074, 8.168], [6.267, 5.676, 21.667], [7.378, 3.926, 21.376], [4.595, 0.402, 19.111], [10.1, 0.423, 21.179], [3.206, 3.813, 17.572], [7.709, 2.176, 23.19], [8.585, 0.519, 17.322], [4.9, 2.173, 23.142], [10.099, 3.918, 21.174], [3.602, 0.423, 22.765], [8.165, 5.721, 13.648], [2.13, 0.422, 21.373], [7.38, 0.428, 21.377], [1.959, 9.161, 17.837], [1.015, 2.173, 21.656], [6.007, 5.735, 19.471], [1.017, 9.173, 21.658], [2.458, 9.174, 23.188], [2.458, 2.176, 23.181], [8.855, 3.923, 22.763], [1.017, 5.672, 21.656], [9.816, 3.949, 19.002], [5.969, 0.367, 17.619], [3.324, 0.454, 17.377], [6.268, 9.177, 21.665], [3.442, 2.095, 19.361], [9.824, 7.387, 19.01], [5.994, 2.145, 19.506], [4.851, 0.426, 21.182], [4.626, 7.463, 19.008], [2.034, 5.71, 17.82], [8.854, 0.425, 22.765], [7.711, 5.674, 23.192], [2.004, 2.132, 17.823], [10.152, 2.174, 23.135], [4.901, 5.674, 23.141], [2.129, 7.423, 21.374], [6.264, 2.176, 21.666], [7.059, 9.4, 15.678], [0.643, 4.082, 17.424], [3.603, 7.422, 22.766], [3.6, 3.923, 22.765], [9.769, 0.463, 19.11], [10.098, 7.422, 21.175], [4.901, 9.173, 23.138], [0.702, 0.448, 17.707], [2.458, 5.673, 23.187], [8.691, 2.203, 19.253], [6.018, 9.124, 19.481], [8.857, 7.423, 22.766], [7.711, 9.179, 23.192], [0.73, 2.268, 19.466], [4.529, 3.865, 19.181], [3.195, 7.492, 17.397], [4.85, 7.423, 21.182], [10.153, 5.671, 23.131], [4.85, 3.923, 21.183], [2.13, 3.925, 21.37], [10.153, 9.168, 23.134], [6.515, 2.218, 15.771], [0.729, 9.141, 19.505], [3.469, 9.188, 19.273], [8.7, 5.649, 19.23], [7.289, 9.141, 17.716], [0.733, 7.367, 17.562], [7.379, 7.427, 21.382], [7.205, 2.188, 17.742], [7.188, 5.644, 17.76], [5.921, 7.471, 17.42], [8.406, 7.357, 17.401], [4.528, 8.516, 14.619], [1.339, 0.551, 12.576], [1.534, 9.422, 15.817], [4.549, 4.022, 15.686], [7.338, 2.182, 12.239], [4.326, 2.118, 14.268], [9.554, 2.53, 14.547], [0.746, 5.644, 19.499], [5.0, 10.685, 15.502], [3.879, 2.68, 12.32], [1.557, 2.127, 15.809], [3.841, 10.051, 12.36], [8.736, 9.188, 19.175], [8.374, 3.917, 17.37], [2.536, 5.391, 15.678], [3.487, 5.702, 19.228], [5.821, 3.888, 17.685], [6.5, 7.452, 14.793], [0.692, 4.078, 14.975], [10.4, 0.565, 15.543], [2.345, 7.595, 14.888], [7.612, 3.453, 14.209]]}, "notes_on_the_results": {"known_limit": "Where our DFT code holds a lanthanide's 4f shell in the core, it uses pslibrary's PAW files with an added f projector. That projector was set by agreement with VASP, so a repeat in VASP isn't wholly independent. "}, "run_times": ["melt and quench of 2 cells with the learned potential PET-MAD, 64 runs (164 atoms): 2,869 to 5,592 s each on 4 vCPUs (AMD EPYC, Intel Xeon).", "r²SCAN relaxation in our DFT code, 127 runs (164 atoms): 146 to 1,504 s each on 16 vCPUs (AMD EPYC, Intel Xeon).", "HSE06 single point in our DFT code, 4 runs (164 atoms): 504 to 680 s each on 16 vCPUs (AMD EPYC, Intel Xeon)."]}